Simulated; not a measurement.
{"formula": "MgVSiO5", "space_group": "P1", "property": "dielectric response", "method": {"name": "r²SCAN+U (U = 1 eV on V) finite displacements for the vibrations and the Born charges, by forces and Berry phases, and HSE06 perturbation theory for the electronic permittivity, at 0 K, in its magnetic order", "program": "dft", "known_error": "In our tests of this method on magnetic insulators in which HSE06 gave a value, most of them with a U, the electronic permittivity was typically 5% from the measured one (12 crystals, whose mean errors reached 10%), and the static one typically 7% (15, many measured at room temperature, whose mean errors reached 21%)."}, "notes": ["Perturbation theory here doesn't take r²SCAN with spin, so the electronic permittivity is HSE06's, on the same structure.", "The indices and the reflectance, at normal incidence, hold well below the gap and above the vibrations, and the polarisability is by Clausius and Mossotti's relation. A single permittivity is a mean over directions, and the single index and the reflectance follow from the mean electronic permittivity. The principal indices are listed lowest first, and the birefringence is their spread.", "Tensors have x along a and y in the plane of a and b, and a Born tensor is that of the atom at its site's listed position, with a row for each direction of the field. An element's sites are numbered in the structure's order.", "The listed frequencies are harmonic, at Γ and transverse, with each degenerate set given once. Stability away from Γ wasn't calculated.", "The static permittivity is for a cell that keeps its shape, so it leaves out any part from a piezoelectric strain.", "The remaining notes are on the crystal's structure and ground state.", "r²SCAN+U can choose the wrong magnetic order, or give one to a crystal that really has none.", "A U can give moments to a compound with one d electron that really has none, as it does the metal SrVO₃, and VO₂, whose ions really pair."], "caution": "Some of these results are doubtful; see the notes after them.", "structure": {"cell": {"a": 5.083, "b": 5.325, "c": 6.952, "alpha": 104.85, "beta": 101.59, "gamma": 107.94}, "sites": [["Mg", "1a", 0, 0, 0], ["Mg", "1a", 0.2895, 0.6078, 0.4971], ["V", "1a", 0.6307, 0.287, 0.2165], ["V", "1a", 0.6653, 0.2714, 0.7106], ["Si", "1a", 0.3446, 0.6012, 0.934], ["Si", "1a", 0.9569, 0.9516, 0.4463], ["O", "1a", 0.0712, 0.4888, 0.7217], ["O", "1a", 0.2538, 0.0436, 0.6333], ["O", "1a", 0.3334, 0.3871, 0.0665], ["O", "1a", 0.3471, 0.8992, 0.0738], ["O", "1a", 0.5449, 0.3568, 0.443], ["O", "1a", 0.63, 0.6429, 0.8505], ["O", "1a", 0.6799, 0.9262, 0.5355], ["O", "1a", 0.7517, 0.2213, 0.9415], ["O", "1a", 0.9424, 0.6478, 0.3051], ["O", "1a", 0.9531, 0.1491, 0.2986]], "relaxed_in": "r²SCAN+U (U = 1 eV on V)", "starting_structure": "a calculated one from the Materials Project"}, "values": {"static_permittivity": 13.7, "electronic_permittivity": 3.76, "ionic_permittivity": 9.94, "refractive_index": 1.94, "principal_refractive_indices": [1.888, 1.893, 2.03], "birefringence": 0.142, "reflectance_below_the_gap": 0.102, "electronic_polarisability_Å3_per_formula_unit": 9.42, "static_permittivity_tensor": [[10.7, -0.1, -1.2], [-0.1, 12.6, 0.3], [-1.2, 0.3, 17.8]], "electronic_permittivity_tensor": [[3.58, 0, -0.03], [0, 3.59, -0.09], [-0.03, -0.09, 4.1]], "born_charges_e": [{"site": "Mg1", "mean": 2.23, "tensor": [[2.38, 0.08, -0.06], [0.04, 2.24, 0.07], [0.37, -0.06, 2.07]]}, {"site": "Mg2", "mean": 2.3, "tensor": [[2.43, 0.01, 0.08], [0.13, 2.37, 0], [-0.11, 0.23, 2.08]]}, {"site": "V1", "mean": 4.78, "tensor": [[3.8, -0.13, -0.34], [0.41, 4.41, -0.59], [-0.74, -0.05, 6.13]]}, {"site": "V2", "mean": 4.7, "tensor": [[4.18, 0.27, -0.61], [0.02, 3.92, -0.63], [0.6, -0.67, 6.02]]}, {"site": "Si1", "mean": 3.6, "tensor": [[3.45, -0.38, 0.55], [-0.6, 3.74, 0.58], [-0.45, -0.18, 3.61]]}, {"site": "Si2", "mean": 3.62, "tensor": [[3.68, -0.25, 0.84], [-0.61, 3.69, 0.55], [-0.39, -0.11, 3.5]]}, {"site": "O1", "mean": -2.05, "tensor": [[-2.5, -0.62, -0.54], [-0.54, -1.65, -0.22], [-0.36, -0.1, -1.99]]}, {"site": "O2", "mean": -2.15, "tensor": [[-2.83, -0.63, -0.98], [-0.46, -1.69, -0.41], [-0.69, -0.24, -1.91]]}, {"site": "O3", "mean": -2.06, "tensor": [[-1.94, 0.53, -0.56], [0.65, -2.22, 0.72], [-0.64, 0.86, -2.02]]}, {"site": "O4", "mean": -2.12, "tensor": [[-1.53, 0.09, -0.02], [0.04, -2.89, -1.07], [0.09, -0.96, -1.94]]}, {"site": "O5", "mean": -2.4, "tensor": [[-1.57, 0.05, 0.89], [-0.14, -1.44, 1.15], [1.04, 0.79, -4.18]]}, {"site": "O6", "mean": -2.0, "tensor": [[-2.22, 0.35, 0.42], [0.26, -2.03, -0.41], [0.51, -0.26, -1.75]]}, {"site": "O7", "mean": -2.0, "tensor": [[-2.29, 0.36, 0.63], [0.28, -1.86, -0.46], [0.75, -0.54, -1.84]]}, {"site": "O8", "mean": -2.34, "tensor": [[-1.39, 0.04, 0.34], [0.09, -1.55, 1.12], [0.2, 1.39, -4.08]]}, {"site": "O9", "mean": -2.08, "tensor": [[-1.52, -0.32, -0.3], [-0.16, -2.95, -0.81], [0, -0.72, -1.76]]}, {"site": "O10", "mean": -2.05, "tensor": [[-2.13, 0.55, -0.33], [0.56, -2.09, 0.43], [-0.17, 0.62, -1.94]]}], "infrared_active_frequencies_cm-1": [119, 140, 166, 185, 194, 203, 229, 233, 250, 266, 283, 297, 304, 315, 333, 339, 351, 354, 361, 368, 379, 393, 402, 412, 422, 442, 470, 483, 493, 532, 559, 570, 581, 593, 602, 700, 836, 851, 866, 871, 885, 903, 909, 943, 998], "permittivity_that_each_adds": [0.41, 1.43, 0.22, 0.34, 0.13, 0.41, 0.1, 0.27, 0.76, 0.1, 0.17, 0.62, 0.11, 0.15, 0.28, 0.07, 0.07, 0.18, 0.02, 0.3, 0.35, 0.09, 0.14, 0.39, 0.51, 0.1, 0.09, 0.12, 0.22, 0.15, 0.03, 0.05, 0.02, 0.11, 0.02, 0.62, 0.1, 0.19, 0.07, 0.08, 0.07, 0.08, 0.13, 0.07, 0.0], "other_optical_frequencies_cm-1": [], "highest_polar_longitudinal_frequency_cm-1": 1049}, "ground_state": {"method": "r²SCAN+U", "program": "dft", "energy_above_hull_meV_per_atom": 46, "magnetic_order": "antiferromagnetic", "kind_of_order_is_decided_in_this_method": false}, "notes_on_the_results": {"notes": ["Of the 9.94 that the ions add to the mean permittivity, 1.43 comes from the vibration at 140 cm⁻¹ (kinetic energy 45% Mg and 43% O). The lowest vibration that adds 0.1 or more is at 119 cm⁻¹ (49% O and 40% Mg), and adds 0.41. The polar vibrations' mean frequency, weighted by what each adds and taken over inverse squares, is 230 cm⁻¹.", "The lowest optical vibration's kinetic energy is 49% O and 40% Mg, and the highest one's 71% O and 26% Si.", "Where the gap without exact exchange is narrow or closed, as it is here, HSE06's electronic permittivity can be far off.", "For comparison, the crystal was relaxed again and calculated wholly in PBEsol, with a U of 2.4 eV on V. Its volume there is 0.3% smaller. Its gap on the k-mesh is then 1.29 eV. That gives a mean electronic permittivity of 4.46 and a static one of 15.8, with the lowest vibration at 120 cm⁻¹. That relaxation, and any run in PBEsol with phonons or Berry phases, count in this record's times, but not in its values.", "The remaining notes are on the crystal's structure and ground state.", "Learned potentials relaxed some other structures of this formula and put them higher, and DFT didn't calculate them, so one may still be lower.", "The magnetic order is undecided, since the lowest states are too close to rank with confidence.", "The gap depends on the order: in r²SCAN+U and on the same k-points, another state, with a net moment of 1.0 μB per formula unit, has a gap that is 0.08 eV narrower."]}, "run_times": {"this_property": ["r²SCAN+U finite-difference Γ-point phonons with their ground state (32 atoms, 72 k-points, spin-polarised): 56 min on 16 vCPUs (Intel Xeon).", "r²SCAN+U single point with Berry-phase polarisation, 97 runs (32 atoms, 192 k-points, spin-polarised): 79 s to 4.2 min each on 16 vCPUs (Intel Xeon), summing to 3.3 h.", "HSE06 single point (32 atoms, 30 k-points, spin-polarised): 17 min on 16 vCPUs (Intel Xeon).", "HSE06 DFPT permittivity and Born charges with their ground state (32 atoms, 30 k-points, further k-points of its own for the field's response, spin-polarised): 10 min on 32 vCPUs (Intel Xeon).", "PBEsol+U single point, 3 runs (32 atoms, spin-polarised): from 12 s (32 k-points) to 33 s (140 k-points) on 16 vCPUs (Intel Xeon), summing to 59 s.", "PBEsol+U search for the lowest filling of the orbitals (32 atoms, 8 k-points, spin-polarised, light settings): 35 s on 4 vCPUs (Intel Xeon).", "PBEsol+U relaxation (32 atoms, 32 k-points, spin-polarised, 7 steps): 23 s on 16 vCPUs (Intel Xeon).", "PBEsol+U single point with band energies, 3 runs (32 atoms, 140 k-points, spin-polarised): from 63 s (bands at 15 k-points) to 96 s (bands at 116 k-points) on 16 vCPUs (Intel Xeon), summing to 4.0 min.", "PBEsol+U DFPT Γ-point phonons, permittivity and Born charges with their ground state (32 atoms, 72 k-points, further k-points of its own for the field's response, spin-polarised): 12 min on 16 vCPUs (Intel Xeon).", "Together these used 82 vCPU-hours."]}}